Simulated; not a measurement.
{"formula": "Ba2CaF6", "space_group": "Immm", "property": "point defect", "of": {"defect": "Ca on Ba's site"}, "method": {"name": "DD-RSH-CAM supercell at one k-point, with the atoms held where r²SCAN left them after a search in PBEsol, and corrected for its size", "program": "VASP 6.6.1, with our DFT code for the band gap and the permittivities, and pydefect 0.10.1 for the correction"}, "notes": ["Charges from +2 to −2 were calculated, in a supercell of 72 atoms whose images lie 10.3 Å apart. There, at one mean-value k-point, away from Γ, VASP relaxed 19 defect structures with PBEsol, and then, with r²SCAN, the best at each charge that the defect held. A relaxation stops, often at its first step in the second functional, once it is predicted to gain under 4 meV more in the first or 8 meV in the second, and that gain is counted. One that runs out of steps may have up to 50 meV left. The size correction (after Kumagai and Oba) uses a static permittivity of 7.6 to 11.1 by axis.", "An electron that might trap itself beside it wasn't sought. This Ca has its usual valence at a charge of 0, so at −2 the last electrons may be trapped on the host's atoms beside it. Only the nearest neighbours are listed, so longer bonds may be left out.", "In our tests on seven alkali halides, DD-RSH-CAM's gap was within 0.45 eV of the measured one in five, and 0.8 and 1.3 eV too wide in the two fluorides. So this gap may be too wide, and levels may lie nearer one edge or both than is given.", "The remaining notes are on the crystal's structure and ground state.", "The gap of a halide in r²SCAN is typically 25 to 35% too narrow, by our tests."], "caution": "Some of these results are doubtful; see the notes after them.", "structure": {"cell": {"a": 4.219, "b": 5.993, "c": 12.493}, "sites": [["Ba", "4i", 0, 0, 0.3368], ["Ca", "2a", 0, 0, 0], ["F", "4h", 0, 0.278, 0.5], ["F", "8l", 0, 0.2347, 0.1536]], "relaxed_in": "r²SCAN", "starting_structure": "a calculated one from the Alexandria database"}, "values": {"host_band_gap_eV": 12.35, "stable_charges": null, "transition_levels": [{"charges": "+1/0", "above_valence_band_eV": null, "below_conduction_band_eV": null}, {"charges": "0/-1", "above_valence_band_eV": null, "below_conduction_band_eV": null}, {"charges": "-1/-2", "above_valence_band_eV": null, "below_conduction_band_eV": null}]}, "ground_state": {"method": "r²SCAN", "program": "our DFT code", "energy_above_hull_meV_per_atom": 43, "magnetic_order": "none"}, "notes_on_the_results": {"notes": ["VASP then ran DD-RSH-CAM on five of the defect's structures and on the perfect cell, with the atoms held. Those are the states that were stable in r²SCAN or might become so, and the hybrid hasn't tested any other charge. The valence-band top is the perfect cell's highest level, moved by r²SCAN's step from its k-point to the true top, and the gap of 12.4 eV is DD-RSH-CAM's by our DFT code. DD-RSH-CAM's share of exact exchange falls from 100% at short range to 44% at long range, which is the inverse of the crystal's electronic permittivity, and is half way between at 0.3 Å.", "The study in r²SCAN has these doubts. At a charge of +1, but for the move of the valence-band top to HSE06's, holes are bound hardly more deeply than in the perfect crystal, if at all, and may lie on the host. So that charge isn't counted. At a charge of −1, but for the move of the conduction-band bottom to HSE06's, electrons are bound hardly more deeply than in the perfect crystal, if at all, and may lie on the host. So that charge isn't counted. Whether a charge more positive than 0 is stable isn't known, since that turns on an energy that this method can't give. Whether a charge more negative than 0 is stable isn't known, since that turns on an energy that this method can't give. The hybrid ran only on its structures, so a level beside a charge of +1 and −1 isn't settled here either.", "As the Fermi level rises through the gap, the defect's charge seems to go from +1 to 0, then −1, then −2. (+1/0) isn't settled, and came out 3.58 eV above the valence-band top and 8.77 eV below the conduction-band bottom. (0/−1) isn't settled, and came out 11.24 eV above the valence-band top and 1.11 eV below the conduction-band bottom. (−1/−2) isn't settled, and came out 11.32 eV above the valence-band top and 1.03 eV below the conduction-band bottom.", "Counting from the valence-band top, the study from r²SCAN's energies, in HSE06's gap of 8.7 eV, has (+2/+1) at 0.04 eV; (+1/0) at 1.05 eV; (0/−1) at 8.36 eV; (−1/−2) at 8.62 eV. That puts (+2/+1) 8.62 eV, (+1/0) 7.61 eV, (0/−1) 0.30 eV and (−1/−2) 0.04 eV below HSE06's conduction-band bottom. Not all of that study's levels are settled.", "At a charge of 0, it has 8 F at 2.41 to 2.53 Å, where Ba had 8 F at 2.63 to 2.69 Å. At a charge of −1, with one unpaired electron and 73% of the atoms' spin on four Ba, it has 8 F at 2.33 to 2.50 Å, where Ba had 8 F at 2.63 to 2.69 Å. At a charge of +1, with one unpaired electron and 99% of the atoms' spin on two F, it has 8 F at 2.30 to 2.70 Å, where Ba had 8 F at 2.63 to 2.69 Å, and lies 0.3 Å off the site, and one F atom has moved 0.8 Å towards the defect's site. At a charge of −2, it has 7 F at 2.38 to 2.84 Å, where Ba had 8 F at 2.63 to 2.69 Å (of which 1 F is now 4.87 Å away), and one F atom has moved 2.2 Å away from the defect's site."], "on_the_method": {"known_error": "This sort of defect wasn't checked systematically, but donors' levels deeper than 0.1 eV were 0.4 eV from measured ones on average, and anion vacancies' 0.2 eV."}}, "run_times": {"this_property": ["Our DFT code, r²SCAN DFPT permittivity and Born charges with their ground state (9 atoms, 64 k-points, further k-points of its own for the field's response): 10 s on 16 vCPUs (AMD EPYC).", "Our DFT code, RPA@r²SCAN dielectric matrix at one q-point with its ground state (9 atoms, 9 k-points, 659 empty bands, 150 eV screening cutoff): 27 s on 16 vCPUs (Intel Xeon).", "Our DFT code, DD-RSH-CAM single point (9 atoms, 48 k-points): 30 s on 16 vCPUs (Intel Xeon).", "Our DFT code, DD-RSH-CAM's screened stand-in single point with band energies (9 atoms, 48 k-points, bands at 5 k-points): 51 s on 16 vCPUs (Intel Xeon).", "Our DFT code, r²SCAN single point (9 atoms, 64 k-points): 6 s on 4 vCPUs (Intel Xeon).", "Our DFT code, HSE06 single point with band energies (9 atoms, 48 k-points, bands at 5 k-points): 29 s on 16 vCPUs (AMD EPYC).", "Our DFT code, r²SCAN single point with band energies (9 atoms, 135 k-points, bands at 4 k-points): 9 s on 4 vCPUs (Intel Xeon).", "Our DFT code, r²SCAN DFPT Γ-point phonons, permittivity and Born charges with their ground state (9 atoms, 64 k-points, further k-points of its own for the field's response): 17 s on 16 vCPUs (AMD EPYC).", "pydefect, finite-size charge corrections, 22 runs: 2 to 4 s each on 4 vCPUs, summing to 52 s.", "Its runs, timed or not, include those on the perfect crystal, and the semilocal search for the defect's structures."]}}